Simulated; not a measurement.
{"formula": "Mn5Fe3", "space_group": "Cmmm", "property": "orbital make-up of the electronic states", "method": {"name": "r²SCAN, with Löwdin's projections of the states", "program": "our DFT code", "known_error": "In our tests on 61 crystals, our DFT code and VASP agreed within 0.05 eV on a centre and 1 point on a share nine times in ten, but another choice of orbitals often changes a share by 10 to 60% of itself, and typically moves a centre by 0.1 eV, or by 0.3 for an early metal's d and 0.7 for a metal's p."}, "notes": ["Our DFT code projects the states on free atoms' orbitals, made orthogonal by Löwdin's method, and our own script averages over energy, so counts and shares are approximate.", "A shell's centre is the mean energy of the middle 80% of its filled states, over all its element's atoms, and its marks are the means around their 10% and 90% points. Its count includes its share of the bonds, so a formally empty shell has one too.", "Energies are from the Fermi level, and states are counted down to −12 eV. A shell may have gaps between its marks, so its centre is a mean and needn't be a level. Weight in a distant band can pull a mark far out, and the centre too.", "Densities of states are of both spins, and are converged to about 5%, except beside narrow peaks and in dips. Those at the Fermi level are averaged over about 0.1 eV, so beside a steep edge they take in its tail.", "The rest of the states lies in shells that aren't named, such as most elements' outer s, or in no orbital, as between the atoms. Most metals' empty p shells aren't projected on, so their neighbours' counts and shares take in part of that weight.", "The remaining notes are on the crystal's structure and ground state.", "r²SCAN puts the magnetic metals Cr, Fe and Co too low in energy beside many of their compounds, so one that has been made can seem unstable, most of all where that element is among its competing phases.", "r²SCAN can give a metal moments that are too large, or that the real one lacks, and can choose the wrong order.", "r²SCAN's large moments on Mn made several metals' volumes over 5% too large in our tests."], "structure": {"cell": {"a": 7.511, "b": 7.818, "c": 3.449}, "sites": [["Mn", "2a", 0, 0, 0], ["Mn", "4e", 0.25, 0.25, 0], ["Mn", "4j", 0, 0.2441, 0.5], ["Fe", "2b", 0.5, 0, 0], ["Fe", "4h", 0.2629, 0, 0.5]], "relaxed_in": "r²SCAN", "starting_structure": "a calculated one from the Alexandria database"}, "values": {"filled_shells": {"Mn 3d": {"electrons_per_atom": 5.7, "centre_eV": -3.17, "lower_mark_eV": -4.7, "upper_mark_eV": -1.1}, "Fe 3d": {"electrons_per_atom": 6.8, "centre_eV": -2.35, "lower_mark_eV": -4.4, "upper_mark_eV": -0.7}}, "states_at_the_fermi_level_per_eV_per_atom": 0.54, "mean_states_per_eV_per_atom_in_ranges_from_the_fermi_level": {"−1.5 to 0 eV": 1.02, "−0.3 to 0 eV": 0.53, "0 to 0.3 eV": 0.66, "0 to 1.5 eV": 1.11}, "shares_at_the_fermi_level_percent": {"Fe 3d": 44, "Mn 3d": 43, "the rest": 13}, "states_at_the_fermi_level_per_eV_per_atom_of_its_element": {"Mn 3d": 0.38, "Fe 3d": 0.64}}, "ground_state": {"method": "r²SCAN", "program": "our DFT code", "energy_above_hull_meV_per_atom": 71, "magnetic_order": "ferrimagnetic"}, "notes_on_the_results": {"notes": ["Within 1.5 eV of the Fermi level the density of states, per eV and atom and averaged over about 0.1 eV, is highest (1.74) at +0.90 eV. It stays above half of that from +0.43 to +1.43 eV. Within 1.5 eV of the Fermi level it is lowest (0.52) at −0.25 eV."]}, "run_times": {"this_property": ["Our DFT code, r²SCAN single point with density of states (8 atoms, 490 k-points, 2,736-point k-mesh for the density of states, spin-polarised): 45 s on 16 vCPUs (AMD EPYC)."]}}